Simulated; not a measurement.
{"formula": "CuInZrTe3", "space_group": "Pnma", "property": "Bader charges", "method": {"name": "r²SCAN+rVV10, with Bader's analysis of the density", "program": "our DFT code", "known_error": "In our tests on over 100 crystals, our DFT code's and VASP's mean charges of an element differed by 0.01 e in the median, and by about 0.3 e at most, in perchlorates, where our DFT code's match a calculation with all the electrons."}, "notes": ["Sites are numbered by element in the order of the structure's list, and are given only where an element's atoms differ by 0.05 e or more.", "A Bader charge is not an oxidation state: in a salt it's usually smaller, and in an alloy it also counts how the atoms share the space.", "Our own script averages the atoms' charges, and gives any maximum of the density on a bond between two like atoms of a non-metal or metalloid to those atoms.", "Electrons between the atoms, as in an electride, count as an atom's unless the density has a maximum there.", "The values leave out spin–orbit coupling.", "The remaining notes are on the crystal's structure and ground state.", "r²SCAN+rVV10 puts Cu's and Ag's filled d levels too high, so such a compound's gap is typically 0.6 to 1.1 eV too narrow, and can close."], "values": {"mean_charges_e": {"Cu": 0.14, "In": 0.61, "Zr": 1.74, "Te": -0.83}, "charges_of_unlike_sites_e": {"Te1": -0.68, "Te2": -0.85, "Te3": -0.97}, "mean_basin_volumes_Å3": {"Cu": 15.0, "In": 27.0, "Zr": 15.1, "Te": 36.9}}, "structure": {"cell": {"a": 15.083, "b": 4.07, "c": 10.933}, "sites": [["Cu", "4c", 0.0104, 0.25, 0.0938], ["In", "4c", 0.2638, 0.25, 0.5354], ["Zr", "4c", 0.4842, 0.25, 0.8178], ["Te", "4c", 0.0998, 0.25, 0.8839], ["Te", "4c", 0.1437, 0.25, 0.2481], ["Te", "4c", 0.4028, 0.25, 0.0658]], "relaxed_in": "r²SCAN+rVV10", "starting_structure": "a calculated one from the Open Quantum Materials Database"}, "ground_state": {"method": "r²SCAN+rVV10", "program": "our DFT code", "energy_above_hull_meV_per_atom": 62, "magnetic_order": "none"}, "run_times": {"this_property": ["Our DFT code, r²SCAN+rVV10 single point with Bader charges (24 atoms, 144 k-points): 58 s on 16 vCPUs (Intel Xeon)."]}}